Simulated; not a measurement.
{"formula": "YPdP", "space_group": "P6_3/mmc", "property": "plasma frequency and Fermi velocity", "method": {"name": "r²SCAN", "program": "The DFT code and BoltzTraP2 26.3.1", "known_error": "In our tests on 28 metals, its plasma frequencies missed the measured ones by 13% in the median and were mostly too high, most of all in the magnets Fe and FeSn, at 1.7 and 2.6 times the measured."}, "notes": ["BoltzTraP2 interpolated the bands from 6336 irreducible k-points. The sums over the Fermi surface are at 300 K, without spin–orbit coupling. The plasma frequency is Drude's, unscreened. All electrons are taken to have one mean free path λ, which isn't calculated. Correlations that make electrons heavier are left out."], "caution": "The crystal's structure or ground state is in some doubt; see the notes after the results.", "values": {"plasma_frequency_eV": 2.86, "rms_fermi_velocity_1e5_m_per_s": 4.23, "resistivity_times_mean_free_path_1e-16_ohm_m2": 30.4, "lowest_plasma_frequency_eV": 2.06, "highest_plasma_frequency_eV": 3.18, "resistivity_times_mean_free_path_along_best_axis_1e-16_ohm_m2": 26.5, "resistivity_times_mean_free_path_along_worst_axis_1e-16_ohm_m2": 42.9}, "structure": {"cell": {"a": 4.15, "c": 7.559}, "sites": [["Y", "2a", 0, 0, 0], ["Pd", "2c", "1/3", "2/3", 0.25], ["P", "2d", "1/3", "2/3", 0.75]], "relaxed_in": "r²SCAN", "starting_structure": "a calculated one from the Alexandria database"}, "ground_state": {"method": "r²SCAN", "program": "dft", "energy_above_hull_meV_per_atom": 6, "magnetic_order": "none"}, "notes_on_the_results": {"notes": ["The plasma frequency is 3.18 eV in the ab plane and 2.06 along c, with a root mean square of 2.86. On their own k-mesh, these sums have 0.33 states per eV and atom at the Fermi level.", "The resistivity times λ is 26.5 × 10⁻¹⁶ Ω m² in the ab plane and 42.9 along c, with a harmonic mean of 30.4.", "The remaining notes are on the crystal's structure and ground state.", "The crystal lies 6 meV per atom above another structure of this formula, one built by analogy with a form of YNiP, in space group P6_3/mmc too but with its atoms arranged differently."]}, "run_times": {"this_property": ["r²SCAN single point with band energies, 2 runs (6 atoms, 600 k-points): 11 s (bands at 64 k-points) and 11 s (bands at 150 k-points) on 4 vCPUs (AMD EPYC).", "r²SCAN single point with band energies, 13 runs (6 atoms, 600 k-points): from 6 s (bands at 320 k-points) to 14 s (bands at 1,584 k-points) on 16 vCPUs (AMD EPYC), summing to 2.1 min.", "BoltzTraP2, band interpolation and Boltzmann transport, 5 runs (6 atoms, 6 bands): from 6 s (364 irreducible k-points) to 53 s (2,392 irreducible k-points) on 4 vCPUs (AMD EPYC), summing to 86 s.", "BoltzTraP2, band interpolation and Boltzmann transport (6 atoms, 6 bands, 6,336 irreducible k-points): 4.1 min on 32 vCPUs (AMD EPYC).", "Together these used 2.9 vCPU-hours."]}}